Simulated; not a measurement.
{"formula": "Rh2Ge", "space_group": "Pnma", "property": "Bader charges", "method": {"name": "r²SCAN, with Bader's analysis of the density", "program": "our DFT code", "known_error": "In our tests on over 100 crystals, our DFT code's and VASP's mean charges of an element differed by 0.01 e in the median, and by about 0.3 e at most, in perchlorates, where our DFT code's match a calculation with all the electrons."}, "notes": ["Sites are numbered by element in the order of the structure's list, and are given only where an element's atoms differ by 0.05 e or more.", "A Bader charge is not an oxidation state: in a salt it's usually smaller, and in an alloy it also counts how the atoms share the space.", "Our own script averages the atoms' charges, and gives any maximum of the density on a bond between two like atoms of a non-metal or metalloid to those atoms.", "Electrons between the atoms, as in an electride, count as an atom's unless the density has a maximum there."], "structure": {"cell": {"a": 5.496, "b": 4.009, "c": 7.574}, "sites": [["Rh", "4c", 0.0301, 0.25, 0.2034], ["Rh", "4c", 0.1617, 0.25, 0.5695], ["Ge", "4c", 0.2151, 0.25, 0.8951]], "relaxed_in": "r²SCAN", "starting_structure": "a measured one from the Crystallography Open Database"}, "values": {"mean_charges_e": {"Rh": -0.26, "Ge": 0.52}, "charges_of_unlike_sites_e": {"Rh1": -0.21, "Rh2": -0.31}, "mean_basin_volumes_Å3": {"Rh": 15.0, "Ge": 11.7}}, "ground_state": {"method": "r²SCAN", "program": "our DFT code", "energy_above_hull_meV_per_atom": 0, "magnetic_order": "none"}, "run_times": {"this_property": ["Our DFT code, r²SCAN single point with Bader charges (12 atoms, 540 k-points): 49 s on 4 vCPUs (AMD EPYC)."]}}